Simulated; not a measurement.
{"formula": "(NH4)2Cu2P6O18·8H2O", "space_group": "P-1", "property": "orbital make-up of the electronic states", "method": {"name": "r²SCAN+U+rVV10 (U = 3 eV on Cu), with Löwdin's projections of the states", "program": "our DFT code", "known_error": "In our tests on eleven compounds of Cr to Ni, VASP's U, which acts on other orbitals than our DFT code's, gave the d states 1 to 9 points more of the valence edge, in one made the lowest empty state another band's, and moved the d states' centre up by up to 0.4 eV and the anion's p down by up to 0.6 in the five where those were compared, while another choice of orbitals often changes a share by 10 to 60% of itself."}, "notes": ["Our DFT code projects the states on free atoms' orbitals, made orthogonal by Löwdin's method, and our own script averages over energy, so counts and shares are approximate.", "A shell's centre is the mean energy of the middle 80% of its filled states, over all its element's atoms, and its marks are the means around their 10% and 90% points. Its count includes its share of the bonds, so a formally empty shell has one too.", "Energies are from the valence-band top, and states are counted down to −12 eV. A shell may have gaps between its marks, so its centre is a mean and needn't be a level. Weight in a distant band can pull a mark far out, and the centre too.", "The U lowers the filled states of the shell that it acts on and raises the empty ones, so these figures depend on its size.", "The shares of the highest filled and the lowest empty state are means over any states that are degenerate with them. Those within 0.3 eV can differ, since a flatter band nearby can outweigh that state.", "The rest of the states lies in shells that aren't named, such as most elements' outer s, or in no orbital, as between the atoms. Most metals' empty p shells aren't projected on, so their neighbours' counts and shares take in part of that weight.", "The remaining notes are on the crystal's structure and ground state.", "In our tests on ten oxides and oxychlorides of divalent Cu, the gap in r²SCAN with a U missed measured ones by 0.4 eV on average, and was from 1.0 too narrow to 0.4 too wide.", "r²SCAN+U+rVV10 can choose the wrong magnetic order, or give one to a crystal that really has none."], "caution": "Some of these results are doubtful; see the notes after them.", "values": {"filled_shells": {"N 2p": {"electrons_per_atom": 4.2, "centre_eV": -6.78, "lower_mark_eV": -7.3, "upper_mark_eV": -4.3}, "H 1s": {"electrons_per_atom": 0.4, "centre_eV": -7.13, "lower_mark_eV": -7.9, "upper_mark_eV": -4.9}, "Cu 3d": {"electrons_per_atom": 9.1, "centre_eV": -2.91, "lower_mark_eV": -5.4, "upper_mark_eV": -0.8}, "P 3p": {"electrons_per_atom": 1.2, "centre_eV": -6.01, "lower_mark_eV": -10.4, "upper_mark_eV": -2.2}, "O 2p": {"electrons_per_atom": 5.0, "centre_eV": -3.54, "lower_mark_eV": -7.7, "upper_mark_eV": -1.1}}, "shares_within_0.3_eV_of_the_valence_band_top_percent": {"O 2p": 49, "Cu 3d": 45, "P 3p": 1, "the rest": 4}, "shares_within_0.3_eV_of_the_conduction_band_bottom_percent": {"Cu 3d": 75, "O 2p": 18, "the rest": 6}, "shares_of_the_highest_filled_state_percent": {"O 2p": 50, "Cu 3d": 45, "P 3p": 1, "the rest": 4}, "shares_of_the_lowest_empty_state_percent": {"Cu 3d": 76, "O 2p": 17, "P 3p": 1, "the rest": 6}, "other_spins_edge_below_the_valence_band_top_eV": 0.35, "other_spins_edge_above_the_conduction_band_bottom_eV": 2.49, "top_and_bottom_have_opposite_spins": false}, "structure": {"cell": {"a": 7.325, "b": 9.31, "c": 9.611, "alpha": 62.29, "beta": 70.65, "gamma": 81.5}, "sites": [["N", "2i", 0.1905, 0.1615, 0.3119], ["H", "2i", -0.0374, 0.3557, 0.5433], ["H", "2i", 0.0973, 0.1592, 0.6803], ["H", "2i", 0.1413, 0.9693, 0.7301], ["H", "2i", 0.0465, 0.1428, 0.3332], ["H", "2i", 0.1787, 0.4146, 0.4902], ["H", "2i", 0.1672, 0.6153, 0.0938], ["H", "2i", 0.1962, 0.2327, 0.3659], ["H", "2i", 0.2596, 0.0538, 0.3579], ["H", "2i", 0.2883, 0.5783, 0.2138], ["H", "2i", 0.2567, 0.222, 0.1865], ["H", "2i", 0.3042, 0.9349, 0.0992], ["H", "2i", 0.3768, 0.9872, 0.9077], ["Cu", "1a", 0, 0, 0], ["Cu", "1e", 0.5, 0.5, 0], ["P", "2i", 0.2231, 0.3651, 0.8664], ["P", "2i", 0.3246, 0.7092, 0.6863], ["P", "2i", 0.4447, 0.7265, 0.3546], ["O", "2i", 0.0337, 0.2794, 0.9432], ["O", "2i", 0.0725, 0.0473, 0.7718], ["O", "2i", 0.0987, 0.3242, 0.5192], ["O", "2i", 0.1798, 0.5563, 0.7749], ["O", "2i", 0.2077, 0.8585, 0.6277], ["O", "2i", 0.2621, 0.5386, 0.144], ["O", "2i", 0.2681, 0.9372, 0.0087], ["O", "2i", 0.2941, 0.6174, 0.3791], ["O", "2i", 0.3415, 0.3312, 0.7115], ["O", "2i", 0.3519, 0.334, 0.9694], ["O", "2i", 0.4249, 0.9042, 0.2528], ["O", "2i", 0.4438, 0.6916, 0.7915], ["O", "2i", 0.4672, 0.6904, 0.5283]], "relaxed_in": "r²SCAN+U+rVV10 (U = 3 eV on Cu)", "starting_structure": "a measured one from the Crystallography Open Database"}, "ground_state": {"method": "r²SCAN+U+rVV10", "program": "our DFT code", "energy_above_hull_meV_per_atom": 19, "magnetic_order": "ferromagnetic", "kind_of_order_is_decided_in_this_method": false}, "notes_on_the_results": {"notes": ["What a shell has below the lowest energy that is counted, as in the 2s bands of N, O and F, is left out, so its count can be short. That limit may run through a band here, so the marks and centres of P 3p may depend on it.", "The remaining notes are on the crystal's structure and ground state.", "The magnetic order is undecided, since the lowest states are too close to rank with confidence.", "The electrons with a U may settle in several states, and this is the lowest that a search found in this cell."]}, "run_times": {"this_property": ["Our DFT code, r²SCAN+U+rVV10 single point with density of states (60 atoms, 36 k-points, 392-point k-mesh for the density of states, spin-polarised): 6.5 min on 16 vCPUs (Intel Xeon)."]}}